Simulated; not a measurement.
{"formula": "Ba3(BO3)P", "space_group": "P6_3/mmc", "property": "point defect", "of": {"defect": "O vacancy"}, "method": {"name": "r²SCAN supercell at one k-point, searched from several starting structures in PBEsol, corrected for its size, and set against HSE06's band edges", "program": "VASP 6.6.1, with our DFT code for the band edges and the permittivity, and pydefect 0.10.1 for the correction", "known_error": "Seven anion vacancies' levels were 0.6 eV from measured ones on average; formation energies were 0.5 eV off for Schottky and Frenkel pairs, nearly all in halides, and a like calculation of neutral oxygen vacancies was 0.8 eV off."}, "notes": ["Charges from +2 to 0 were calculated, in a supercell of 48 atoms whose images lie 9.6 Å apart. There, at one mean-value k-point, away from Γ, VASP relaxed five defect structures with PBEsol, and then, with r²SCAN, the best at each charge that the defect held. A relaxation stops, often at its first step in the second functional, once it is predicted to gain under 4 meV more in the first or 8 meV in the second, and that gain is counted. One that runs out of steps may have up to 50 meV left. The size correction (after Kumagai and Oba) uses a static permittivity of 14.5 to 15.4 by axis.", "O₂ is taken as no richer than at 1000 K and 1 bar, and all else is at 0 K.", "The remaining notes are on the crystal's structure and ground state.", "The gap in r²SCAN is typically 20 to 30% too narrow, by our tests."], "caution": "Some of these results are doubtful; see the notes after them.", "structure": {"cell": {"a": 5.515, "c": 13.615}, "sites": [["Ba", "2b", 0, 0, 0.25], ["Ba", "4f", "1/3", "2/3", 0.5989], ["B", "2c", "1/3", "2/3", 0.25], ["P", "2a", 0, 0, 0], ["O", "6h", 0.4785, 0.957, 0.25]], "relaxed_in": "r²SCAN", "starting_structure": "a measured one from the Crystallography Open Database"}, "values": {"host_band_gap_eV": 2.27, "stable_charges": [2, 1, 0], "further_charges_may_be_stable": true, "transition_levels": [{"charges": "+2/+1", "above_valence_band_eV": 0.12, "below_conduction_band_eV": 2.15}, {"charges": "+1/0", "above_valence_band_eV": 0.85, "below_conduction_band_eV": 1.42}], "formation_energy_with_fermi_level_at_valence_band_top_eV": {"+2": 0.2, "+1": 0.32, "0": 1.17}, "formation_energy_with_fermi_level_in_mid_gap_eV": 1.17, "growth_for_these_energies": {"favours_the_defect": "most", "chemical_potentials_from_elements_at_0_K_eV": {"O": -5.35}, "in_equilibrium_with": ["solid BaB₆ from the Materials Project", "solid BaO from the Materials Project", "solid Ba₄P₂O from the Materials Project"]}, "opposite_growth": {"chemical_potentials_from_elements_at_0_K_eV": {"O": -4.28}, "in_equilibrium_with": ["solid Ba₃(BO₃)₂ from our own calculations", "solid Ba₃(PO₄)₂ from the Materials Project"], "adds_to_formation_energy_eV": 1.07}, "unpaired_electrons": {"+2": 0, "+1": 1, "0": 0}, "capture_of_a_carrier": {"charge_before": 1, "captures": "electron", "zero_phonon_line_eV": 1.42, "relaxation_energy_eV": 0.78, "mean_phonon_energy_meV": 71, "huang_rhys_factor": 10.9, "classical_barrier_to_nonradiative_capture_eV": 0.13, "emission_peak_if_radiative_eV": 0.65, "emission_width_at_300_K_eV": 0.59}}, "ground_state": {"method": "r²SCAN", "program": "our DFT code", "energy_above_hull_meV_per_atom": 0, "magnetic_order": "none"}, "notes_on_the_results": {"notes": ["Aligned by the mean electrostatic potential, HSE06's valence-band top lies 0.34 eV below r²SCAN's, and its conduction-band bottom 0.21 eV above r²SCAN's, whose gap is 1.73 eV with the supercell's settings. Unless it is said below, a deep level stays put while those edges move, so its depth changes by that edge's shift.", "At a charge of +2, its nearest B (at first 1.39 Å away) moves about 0.45 Å outwards. At a charge of +1, with one unpaired electron and 77% of the atoms' spin on one B and two O, its nearest B (at first 1.39 Å away) moves about 0.15 Å outwards. At a charge of 0, its nearest B (at first 1.39 Å away) moves about 0.05 Å inwards.", "At a charge of +1 the defect can capture an electron from the conduction-band bottom, which frees 1.42 eV. The atoms then move, by 3.1 amu^½ Å in mass-weighted distance, and give 0.78 eV to phonons, so the emission peaks at 0.65 eV. Of that relaxation, 0.25 eV is the correction for the cell's size, mostly for the ions' polarisation beyond it. The motion and its forces are only those within the cell. By the forces that set off that motion, the phonons' mean energy is 71 meV, and so the Huang–Rhys factor is 11. That makes the band 0.55 eV wide at half its height in the cold, and 0.59 eV at 300 K. The two states' parabolas cross 0.13 eV up, which is the classical barrier to capture without light. Any error in HSE06's gap passes into these energies. Stiff modes rule the phonons' mean energy, so the Huang–Rhys factor is a lower bound. In our tests in GaN, this method's emission peaks were 0.15 to 0.9 eV too low.", "No run was made at a negative charge, since the search stops where PBEsol shows no level of the defect's own for more electrons, so such a state isn't ruled out. That near the valence-band top, and at so high a charge, (+2/+1) may not lie in the gap at all, given the error of the correction for the cell's size.", "The level (+2/+1) lies inside r²SCAN's own valence band, and would leave the gap if it moved with that edge to HSE06's."]}, "run_times": {"this_property": ["Our DFT code, r²SCAN single point (16 atoms, 32 k-points): 7 s on 4 vCPUs (AMD EPYC).", "Our DFT code, HSE06 single point with band energies (16 atoms, 32 k-points, bands at 1 k-point): 40 s on 16 vCPUs (AMD EPYC).", "Our DFT code, r²SCAN single point with band energies (16 atoms, 81 k-points, bands at 4 k-points): 11 s on 4 vCPUs (AMD EPYC).", "Our DFT code, r²SCAN DFPT Γ-point phonons, permittivity and Born charges with their ground state (16 atoms, 50 k-points, further k-points of its own for the field's response): 51 s on 16 vCPUs (AMD EPYC).", "pydefect, finite-size charge corrections, 7 runs: 2 to 3 s each on 4 vCPUs (AMD EPYC), summing to 16 s.", "Its runs, timed or not, include those on the perfect crystal, and any on an element, but not those behind its hull of competing phases."]}}